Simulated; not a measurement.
{"formula": "VRhSn", "space_group": "F-43m", "property": "band gap under pressure", "method": {"name": "r²SCAN, from cells of slightly less and more volume with the shape and atoms relaxed, at 0 K", "program": "dft", "known_error": "In our tests of r²SCAN on nine mostly stiff crystals without moments, the gap's dE/d ln V was on average 1.0 eV from the measured one and its dE/dP 7 meV per GPa, though a soft crystal's error per GPa can be many times that."}, "notes": ["The slopes leave out spin–orbit coupling, which can change them.", "The remaining notes are on the crystal's structure and ground state.", "In an intermetallic compound, boride, carbide or silicide of a transition metal, the gap in r²SCAN can be too wide as well as too narrow."], "caution": "Some of these results are doubtful; see the notes after them.", "values": {"gap_slope_with_pressure_meV_per_GPa": 0.1, "gap_slope_with_log_volume_eV": -0.02, "least_direct_gap_slope_with_log_volume_eV": -0.39, "hydrostatic_bulk_modulus_GPa": 162}, "structure": {"cell": {"a": 6.015}, "sites": [["V", "4a", 0, 0, 0], ["Rh", "4c", 0.25, 0.25, 0.25], ["Sn", "4b", 0.5, 0.5, 0.5]], "relaxed_in": "r²SCAN", "starting_structure": "a calculated one from the Open Quantum Materials Database"}, "ground_state": {"method": "r²SCAN", "program": "dft", "energy_above_hull_meV_per_atom": 69, "band_gap_eV": 0.63, "band_gap_with_spin_orbit_eV": 0.57, "magnetic_order": "none"}, "notes_on_the_results": {"notes": ["With 2% less and more volume (steps of 0.02 in ln V), and the shape and atoms relaxed, the pressure changes by +3.39 and −3.09 GPa, which is a bulk modulus of 162 GPa.", "The r²SCAN gap changes by 0 meV when squeezed and by −1 meV when stretched, so dE/d ln V is −0.02 eV and dE/dP is 0.1 meV per GPa.", "The least direct gap changes by +7 meV when squeezed and by −8 meV when stretched, so its dE/d ln V is −0.39 eV and its dE/dP is 2.4 meV per GPa.", "A slope of under 1 eV in the volume is within the method's error, so even its sign is unsure."]}, "run_times": {"this_property": ["r²SCAN relaxation in a fixed cell, 3 runs (3 atoms, 9×9×9 k-mesh, 1 step): 4 s each on 4 vCPUs (AMD EPYC), summing to 12 s.", "r²SCAN single point with band energies, 3 runs (3 atoms, 432 k-points, bands at 34 k-points): 4 to 6 s each on 4 vCPUs (AMD EPYC), summing to 15 s.", "Together these used 1.8 vCPU-minutes."]}}